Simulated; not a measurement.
{"formula": "LaPO4", "space_group": "P2_1/c", "property": "the electronic and static permittivities, Born charges and optical vibrations at Γ", "method": {"name": "a repeat of the dielectric response, starting from the crystal as relaxed in r²SCAN", "program": "VASP 6.6.1", "run_in": "r²SCAN", "the_first_calculation_was_run_in": "r²SCAN", "as_run": ["VASP calculated the response to a field from finite fields, and the vibrations at Γ from displacements in r²SCAN, for the crystal as our DFT code relaxed it."], "by_quantity": ["birefringence: r²SCAN, of the electrons alone, at long wavelengths; in size", "refractive index: r²SCAN, of the electrons alone, at long wavelengths"], "the_first_calculation_in_general": "Perturbation theory gives the electronic permittivity and, except in most magnets, the Born charges. Where it can't take the ground state's functional, another stands in. Harmonic vibrations give the ions' part. Against measurements, r²SCAN's electronic permittivity was typically 5% off (HSE06's 2%), at worst 31% high or 66% low, and the top frequency 3%. Across 120 crystals, r²SCAN's static permittivity was typically 4% off below 20, and 21% above. Our DFT code gives the electrons' response and force constants. A repeat uses VASP. Our own scripts take slopes where runs give only forces or Berry phases, impose symmetry and sum rules, find the modes, and apply Gonze and Lee's formulas.", "caveats": ["VASP's response to a field is on a fixed k-mesh, and unlike our DFT code's has no test of its own error."]}, "notes": ["VASP calculated the response to a field from finite fields, and the vibrations at Γ from displacements in r²SCAN, for the crystal as our DFT code relaxed it.", "VASP's response to a field is on a fixed k-mesh, and unlike our DFT code's has no test of its own error. We set its finite fields up to 2.5 times as strong as those from which VASP warns of tunnelling."], "values": {"electronic_permittivity": 3.35, "static_permittivity": 12.2, "refractive_index": 1.829, "birefringence": 0.059, "lowest_optical_vibration_at_Γ_in_cm⁻¹": 87, "highest_vibration_at_Γ_without_the_longitudinal_shift_in_cm⁻¹": 1083, "highest_vibration_at_Γ_with_the_longitudinal_shift_in_cm⁻¹": 1160}, "structure": {"cell": {"a": 6.511, "b": 7.098, "c": 8.299, "beta": 126.42}, "sites": [["La", "4e", 0.1818, 0.16, 0.2826], ["P", "4e", 0.3078, 0.6637, 0.1953], ["O", "4e", 0.1172, 0.6694, 0.6194], ["O", "4e", 0.1959, 0.5078, 0.2507], ["O", "4e", 0.3292, 0.6074, 0.0264], ["O", "4e", 0.4187, 0.215, 0.1291]], "relaxed_in": "r²SCAN", "starting_structure": "a measured one from the Crystallography Open Database"}, "notes_on_the_results": {"notes": ["Electronic permittivity ε∞, with the ions held: 3.27 along b, and from 3.28 to 3.49 in the plane of a and c, with a mean of 3.35. Well below the gap and above the vibrations, the mean gives a refractive index of 1.829, and the birefringence is 0.059.", "Born charges in e, as means over directions: La +4.27, P +3.61 (principal values +3.30, +3.38 and +4.15), O1 −1.99 (principal values −2.61, −1.79 and −1.56), O2 −1.98 (principal values −2.92, −1.96 and −1.05), O3 −1.97 (principal values −2.76, −1.88 and −1.26), O4 −1.95 (principal values −2.81, −2.00 and −1.03).", "Static permittivity, with the ions free and the cell held: 11.5 along b, and from 12.0 to 13.2 in the plane of a and c, with a mean of 12.2. Of the 8.88 that the ions add to the mean, 1.94 comes from the vibration at 197 cm⁻¹ (kinetic energy 47% O and 45% La), 1.24 from that at 148 cm⁻¹ (71% O, 18% La and 10% P) and 1.21 from that at 187 cm⁻¹ (58% O, 26% La and 16% P). The lowest vibration that adds 0.1 or more is at 89 cm⁻¹ (81% La and 15% O), and adds 0.19. The polar vibrations' mean frequency, weighted by what each adds and taken over inverse squares, is 175 cm⁻¹.", "Optical vibrations at Γ, without the longitudinal shift, run from 87 to 1083 cm⁻¹, and number 69. The lowest one's kinetic energy is 81% La and 14% O, and the highest one's 58% O and 42% P. With the field that a long polar wave brings, the highest frequency in any direction is 1160 cm⁻¹."]}, "run_times": {"this_calculation": ["VASP, r²SCAN finite-field permittivity and Born charges with their ground state (24 atoms, 3×3×3 k-mesh): 41 min on 16 vCPUs (AMD EPYC).", "VASP, r²SCAN forces in one displaced cell for Γ phonons, 36 runs (24 atoms, 36 k-points): 4.1 to 13 min each on 16 vCPUs, summing to 4.1 h.", "Together these used 77 vCPU-hours."]}}